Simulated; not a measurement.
{"formula": "Tl3MnSe4", "space_group": "I-43m", "property": "magnetic ground state among collinear orders", "method": {"name": "r²SCAN+rVV10", "program": "dft", "known_error": "On metals of V to Ni other than oxides and halides in our tests, it told rightly whether a magnet has a net moment or is an antiferromagnet in 82 of 96, made strong magnets' net moments 14% too large on average, and gave moments to 13 of 22 that have no magnetic order. Its competing phases and elements may have used any of our builds. Put on one zero, their energies agreed within 0.13 meV per atom in nine of ten, but about one magnetic run in fifty ended in another state."}, "notes": ["The moments are spins alone, and a site's is that within a sphere whose radius is about 0.4 of its atom's shortest bond.", "The values with spin–orbit coupling rest on a further run, with no atom moved and the spins started along c. All the others leave it out.", "The polarisation is averaged over about 0.1 eV.", "Without a U, r²SCAN+rVV10 can turn an insulating sulfide or selenide with moments into a metal, as r²SCAN did GaV₄S₈ in our tests, though most such metals had no gap in HSE06 either.", "r²SCAN+rVV10 can give a metal moments that are too large, or that the real one lacks, and can choose the wrong order."], "caution": "Some of these results are doubtful; see the notes after them.", "values": {"magnetic_order": "ferromagnetic", "kind_of_order_is_decided_in_this_method": true, "net_moment_μB_per_formula_unit": 2.0, "magnetisation_T": 0.1, "site_moments_μB": {"Mn": 2.58, "Se": -0.11}, "spin_polarisation_at_fermi_level_percent": 100, "whole_band_gap_of_the_insulating_spin_eV": 1.91, "with_spin_orbit": {"sizes_of_spin_moments_μB": {"Mn": 2.6}, "net_spin_moment_μB_per_formula_unit": 2.0}, "without_it_on_the_same_k_points": {"sizes_of_spin_moments_μB": {"Mn": 2.59}, "net_spin_moment_μB_per_formula_unit": 2.0}, "list_of_orders": [{"order": "parallel spins", "energy_meV_per_magnetic_atom": 0}, {"order": "spins opposed in all of the Mn–Mn pairs at 6.63 Å", "energy_meV_per_magnetic_atom": 37}, {"order": "spins opposed in 1/4 of the Mn–Mn pairs at 6.63 Å", "energy_meV_per_magnetic_atom": 71}, {"order": "spins opposed in half of the Mn–Mn pairs at 6.63 Å", "energy_meV_per_magnetic_atom": 113}]}, "structure": {"cell": {"a": 7.658}, "sites": [["Tl", "6b", 0, 0.5, 0.5], ["Mn", "2a", 0, 0, 0], ["Se", "8c", 0.1709, 0.1709, 0.1709]], "relaxed_in": "r²SCAN+rVV10", "starting_structure": "a calculated one from the Alexandria database"}, "ground_state": {"method": "r²SCAN+rVV10", "program": "dft", "energy_above_hull_meV_per_atom": 111}, "notes_on_the_results": {"notes": ["By their coarse meshes of k-points, the list's energies can be several meV off.", "This is the lowest state found from eight collinear starts. The list's distances and energies, per Mn, are from rougher runs with fewer k-points, on the structure relaxed from parallel spins. With the two compared states relaxed and with the full k-points, the best other state lies 36 meV per Mn higher. The list leaves out the state without moments, which lies at +774.", "It is a half-metal, with its gap in the minority spin."]}}